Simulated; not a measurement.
{"formula": "InGaCl3", "space_group": "P2_1/c", "property": "electric field gradients and quadrupole couplings", "method": {"name": "r²SCAN+rVV10", "program": "dft", "known_error": "In our tests on 74 crystals, 83 quadrupole couplings of various elements lay typically 10% from the measured ones, and within 25% four times in five, though small ones can be far off."}, "notes": ["The gradients are for atoms at rest. Vzz is the tensor's principal value of largest size. A coupling is the size of eQVzz/h, for the isotope's tabulated quadrupole moment Q (Stone, IAEA, INDC(NDS)-0833, 2021). A site's number counts its element's sites in the structure's order.", "Spin–orbit coupling is left out, which can move the gradients at and beside In. In our tests it moved some heavy elements' by next to nothing, and Bi's in Bi₂Se₃ by over half.", "The remaining notes are on the crystal's structure and ground state.", "The gap of a halide in r²SCAN+rVV10 is typically 25 to 35% too narrow, by our tests."], "caution": "The crystal's structure or ground state is in some doubt; see the notes after the results.", "structure": {"cell": {"a": 6.891, "b": 8.469, "c": 11.671, "beta": 121.81}, "sites": [["In", "4e", 0.1959, 0.1219, 0.2462], ["Ga", "4e", 0.1424, 0.5974, 0.0621], ["Cl", "4e", 0.0235, 0.1796, 0.9236], ["Cl", "4e", 0.3373, 0.682, 0.9704], ["Cl", "4e", 0.4023, 0.5186, 0.2713]], "relaxed_in": "r²SCAN+rVV10", "starting_structure": "a calculated one from the Open Quantum Materials Database"}, "values": {"sites": {"In": {"Vzz_1e21_V_per_m2": 3.2, "asymmetry": 0.69, "isotope": "115In", "quadrupole_coupling_size_MHz": 59.7, "highest_NQR_line_MHz": 9.56}, "Ga": {"Vzz_1e21_V_per_m2": -9.71, "asymmetry": 0.16, "isotope": "69Ga", "quadrupole_coupling_size_MHz": 40.1, "highest_NQR_line_MHz": 20.2}, "Cl1": {"Vzz_1e21_V_per_m2": 13.0, "asymmetry": 0.12, "Vzz_axis": "towards a neighbouring Ga", "isotope": "35Cl", "quadrupole_coupling_size_MHz": 25.6, "highest_NQR_line_MHz": 12.8}, "Cl2": {"Vzz_1e21_V_per_m2": 13.3, "asymmetry": 0.25, "Vzz_axis": "towards a neighbouring Ga", "isotope": "35Cl", "quadrupole_coupling_size_MHz": 26.3, "highest_NQR_line_MHz": 13.3}, "Cl3": {"Vzz_1e21_V_per_m2": 12.7, "asymmetry": 0.4, "Vzz_axis": "towards a neighbouring Ga", "isotope": "35Cl", "quadrupole_coupling_size_MHz": 25.0, "highest_NQR_line_MHz": 12.8}}}, "ground_state": {"method": "r²SCAN+rVV10", "program": "dft", "energy_above_hull_meV_per_atom": 7, "magnetic_order": "none"}, "notes_on_the_results": {"notes": ["By Löwdin's projections, Cl1's p orbital along the axis of Vzz holds 1.64 electrons, and the two across it 1.87 each on average; Cl2's p orbital along the axis of Vzz holds 1.64 electrons, and the two across it 1.87 each on average; Cl3's p orbital along the axis of Vzz holds 1.64 electrons, and the two across it 1.87 each on average. These counts move charge from anions to cations, so they compare only between sites with like neighbours, and to about 0.03 electron. In our tests such counts followed large changes of a gradient, but not always those of about 10%.", "The remaining notes are on the crystal's structure and ground state.", "Learned potentials relaxed some other structures of this formula and put them higher, and DFT didn't calculate them, so one may still be lower."]}, "run_times": {"this_property": ["r²SCAN+rVV10 single point with electric field gradients (20 atoms, 72 k-points): 14 s on 16 vCPUs (Intel Xeon).", "r²SCAN+rVV10 single point (20 atoms, 72 k-points): 20 s on 16 vCPUs (Intel Xeon).", "Together these used 9.1 vCPU-minutes."]}}